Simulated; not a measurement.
{"material": "amorphous Ga₀.₆Ti₀.₄O₁.₇ on 4H-SiC", "family": "amorphous insulators on GaN and silicon carbide", "design": {"channel": "4H-SiC", "host": "Ga", "guest": "Ti", "share": 0.4, "nitrogen": 0}, "what": "one periodic stack of amorphous Ga₀.₆Ti₀.₄O₁.₇ and 4H-SiC(0001), with two interfaces", "formula": "Ga24Ti16C120H24O80Si120", "method": "Quenched from the melt with the learned potential PET-MAD, and partly relaxed in r²SCAN with the channel's inner planes held. The barriers use this stack's line-up, HSE06 edges for the channel, and dielectric-dependent PBE0 edges for the vibrating glass. The channel is two mirrored halves, whose backs are capped with hydrogen and face each other across a gap.", "check_against_measurements": {"summary": "Barriers for holes were compared with 18 photoemission values from three groups, mostly of simple oxides on GaN. A change of insulator within one group's values was 0.63 eV off, against 1.03 eV for predicting no change, but among the metal oxides alone it was hardly better than predicting no change. Barriers for electrons failed the same check (1.6 eV off, no better than no change), and oxynitrides, the interface's own dipole and the other properties are unchecked.", "properties": {"barrier for holes": {"bar": "missed, with an error in a change of 0.63 eV, where 0.5 was allowed and predicting no change gives 1.03", "least_change_taken_as_resolved": "0.65 eV"}}, "failed": {"barrier for electrons": "an error in a change of 1.63 eV, against a bar of 0.50 and 1.60 for predicting no change"}}, "known_limit": "Against 12 measured cases on GaN and SiC, ten of this method's conduction edges were within about 0.8 eV, as often high as low. MgO's was about 3 eV too low, and that of an oxide of Al and Ti 1.5 eV too high. So a change in the barrier for electrons between insulators was no better than predicting none.", "caveats": ["By our own rule, a cell is partly crystallised if its cations' strongest Bragg peak is over half a perfect crystal's. Glassy ones have 0.15 to 0.4 of it, and some lie between.", "The hybrid's gaps of these glasses can miss those of real films by about 2 eV either way. Silica's is 9.9 eV against a measured 8.9 (Afanas'ev and Stesmans, 2000), and MgO's barriers on GaN are 2.3 eV for holes and 0.1 for electrons, against a measured 1.2 and 2.8 (Supardan and colleagues, 2019)."], "quench_ps": 14.4, "partly_crystallised": false, "strongest_bragg_peak_of_the_cations": 0.379, "barriers_ev": {"electrons": -0.182, "holes": 2.611}, "r2scan_gap_at_one_k_point_ev": 1.654, "largest_force_left_ev_angstrom": 0.101, "structure_from_learned_potential": {"lattice_angstrom": [[9.228, 5.328, 0.0], [-9.228, 5.328, 0.0], [0.0, 0.0, 45.273]], "sites_fractional": [["Si", 0.0005, 0.5009, 0.6058], ["Si", 0.1681, 0.8374, 0.6051], ["Si", 0.0009, 1.0, 0.6043], ["Si", 0.1686, 0.3377, 0.6056], ["Si", 0.3382, 0.6681, 0.6069], ["Si", 0.3384, 0.1721, 0.6064], ["Si", 0.4991, 0.5002, 0.606], ["Si", 0.6672, 0.8363, 0.6065], ["Si", 0.5031, 0.0037, 0.6057], ["Si", 0.6681, 0.3354, 0.6045], ["Si", 0.837, 0.6699, 0.6052], ["Si", 0.8333, 0.1692, 0.6054], ["C", 0.1689, 0.6686, 0.593], ["C", 0.3351, 0.0034, 0.592], ["C", 0.169, 0.1697, 0.5925], ["C", 0.3347, 0.5012, 0.5913], ["C", 0.5015, 0.8354, 0.5919], ["C", 0.5029, 0.3367, 0.5912], ["C", 0.6678, 0.6686, 0.5928], ["C", 0.8339, 0.0024, 0.592], ["C", 0.6691, 0.17, 0.591], ["C", 0.8352, 0.5024, 0.5915], ["C", 0.001, 0.8343, 0.5904], ["C", 0.001, 0.3348, 0.5917], ["Si", 0.1672, 0.6669, 0.5505], ["Si", 0.3336, 0.0007, 0.5501], ["Si", 0.1674, 0.1674, 0.5502], ["Si", 0.3335, 0.5002, 0.5499], ["Si", 0.5001, 0.8334, 0.5502], ["Si", 0.5003, 0.3338, 0.5498], ["Si", 0.6666, 0.6669, 0.5504], ["Si", 0.8329, 0.0003, 0.55], ["Si", 0.667, 0.1672, 0.5496], ["Si", 0.8336, 0.5004, 0.5497], ["Si", 1.0, 0.8332, 0.5493], ["Si", 0.0001, 0.3335, 0.5499], ["C", 0.1667, 0.5, 0.5359], ["C", 0.3333, 0.8333, 0.5359], ["C", 0.1667, 1.0, 0.5359], ["C", 0.3333, 0.3333, 0.5359], ["C", 0.5, 0.6667, 0.5359], ["C", 0.5, 0.1667, 0.5359], ["C", 0.6667, 0.5, 0.5359], ["C", 0.8333, 0.8333, 0.5359], ["C", 0.6667, 1.0, 0.5359], ["C", 0.8333, 0.3333, 0.5359], ["C", 0.0, 0.6667, 0.5359], ["C", 0.0, 0.1667, 0.5359], ["Si", 0.1667, 0.5, 0.4941], ["Si", 0.3333, 0.8333, 0.4941], ["Si", 0.1667, 1.0, 0.4941], ["Si", 0.3333, 0.3333, 0.4941], ["Si", 0.5, 0.6667, 0.4941], ["Si", 0.5, 0.1667, 0.4941], ["Si", 0.6667, 0.5, 0.4941], ["Si", 0.8333, 0.8333, 0.4941], ["Si", 0.6667, 1.0, 0.4941], ["Si", 0.8333, 0.3333, 0.4941], ["Si", 0.0, 0.6667, 0.4941], ["Si", 0.0, 0.1667, 0.4941], ["C", 0.1667, 0.6667, 0.4801], ["C", 0.3333, 0.0, 0.4801], ["C", 0.1667, 0.1667, 0.4801], ["C", 0.3333, 0.5, 0.4801], ["C", 0.5, 0.8333, 0.4801], ["C", 0.5, 0.3333, 0.4801], ["C", 0.6667, 0.6667, 0.4801], ["C", 0.8333, 0.0, 0.4801], ["C", 0.6667, 0.1667, 0.4801], ["C", 0.8333, 0.5, 0.4801], ["C", 0.0, 0.8333, 0.4801], ["C", 0.0, 0.3333, 0.4801], ["Si", 0.1667, 0.6667, 0.4385], ["Si", 0.3333, 0.0, 0.4385], ["Si", 0.1667, 0.1667, 0.4385], ["Si", 0.3333, 0.5, 0.4385], ["Si", 0.5, 0.8333, 0.4385], ["Si", 0.5, 0.3333, 0.4385], ["Si", 0.6667, 0.6667, 0.4385], ["Si", 0.8333, 0.0, 0.4385], ["Si", 0.6667, 0.1667, 0.4385], ["Si", 0.8333, 0.5, 0.4385], ["Si", 0.0, 0.8333, 0.4385], ["Si", 0.0, 0.3333, 0.4385], ["C", 1.0, 0.5, 0.4247], ["C", 0.1667, 0.8333, 0.4247], ["C", 0.0, 0.0, 0.4247], ["C", 0.1667, 0.3333, 0.4247], ["C", 0.3333, 0.6667, 0.4247], ["C", 0.3333, 0.1667, 0.4247], ["C", 0.5, 0.5, 0.4247], ["C", 0.6667, 0.8333, 0.4247], ["C", 0.5, 1.0, 0.4247], ["C", 0.6667, 0.3333, 0.4247], ["C", 0.8333, 0.6667, 0.4247], ["C", 0.8333, 0.1667, 0.4247], ["Si", 1.0, 0.5, 0.3829], ["Si", 0.1667, 0.8333, 0.3829], ["Si", 0.0, 0.0, 0.3829], ["Si", 0.1667, 0.3333, 0.3829], ["Si", 0.3333, 0.6667, 0.3829], ["Si", 0.3333, 0.1667, 0.3829], ["Si", 0.5, 0.5, 0.3829], ["Si", 0.6667, 0.8333, 0.3829], ["Si", 0.5, 1.0, 0.3829], ["Si", 0.6667, 0.3333, 0.3829], ["Si", 0.8333, 0.6667, 0.3829], ["Si", 0.8333, 0.1667, 0.3829], ["C", 0.1667, 0.6667, 0.3689], ["C", 0.3333, 0.0, 0.3689], ["C", 0.1667, 0.1667, 0.3689], ["C", 0.3333, 0.5, 0.3689], ["C", 0.5, 0.8333, 0.3689], ["C", 0.5, 0.3333, 0.3689], ["C", 0.6667, 0.6667, 0.3689], ["C", 0.8333, 0.0, 0.3689], ["C", 0.6667, 0.1667, 0.3689], ["C", 0.8333, 0.5, 0.3689], ["C", 0.0, 0.8333, 0.3689], ["C", 0.0, 0.3333, 0.3689], ["H", 0.1667, 0.6667, 0.3453], ["H", 0.3333, 0.0, 0.3453], ["H", 0.1667, 0.1667, 0.3453], ["H", 0.3333, 0.5, 0.3453], ["H", 0.5, 0.8333, 0.3453], ["H", 0.5, 0.3333, 0.3453], ["H", 0.6667, 0.6667, 0.3453], ["H", 0.8333, 0.0, 0.3453], ["H", 0.6667, 0.1667, 0.3453], ["H", 0.8333, 0.5, 0.3453], ["H", 0.0, 0.8333, 0.3453], ["H", 0.0, 0.3333, 0.3453], ["Si", 0.0011, 0.5052, 0.9987], ["Si", 0.1643, 0.8326, 0.0007], ["Si", 0.9997, 0.0021, 0.0017], ["Si", 0.1601, 0.3307, 0.9977], ["Si", 0.3372, 0.6703, 0.998], ["Si", 0.3328, 0.1695, 0.0008], ["Si", 0.4985, 0.5044, 0.9985], ["Si", 0.6682, 0.8393, 0.0005], ["Si", 0.4997, 0.0049, 0.9994], ["Si", 0.6638, 0.3387, 0.9997], ["Si", 0.834, 0.6707, 0.9998], ["Si", 0.8297, 0.171, 0.0015], ["C", 0.1692, 0.6688, 0.0133], ["C", 0.3321, 0.001, 0.0138], ["C", 0.166, 0.1692, 0.014], ["C", 0.3297, 0.4992, 0.0121], ["C", 0.501, 0.8382, 0.0135], ["C", 0.498, 0.3378, 0.0138], ["C", 0.6665, 0.67, 0.0134], ["C", 0.8339, 0.0046, 0.0146], ["C", 0.6639, 0.1713, 0.0142], ["C", 0.8329, 0.5034, 0.0133], ["C", 0.9988, 0.8345, 0.0148], ["C", 0.9988, 0.3369, 0.0133], ["Si", 0.1674, 0.6668, 0.0551], ["Si", 0.3332, 0.9998, 0.0555], ["Si", 0.1668, 0.1676, 0.0556], ["Si", 0.3324, 0.4995, 0.0545], ["Si", 0.4999, 0.8341, 0.0552], ["Si", 0.4996, 0.3345, 0.0554], ["Si", 0.6665, 0.667, 0.0553], ["Si", 0.8333, 0.0006, 0.056], ["Si", 0.666, 0.1676, 0.0557], ["Si", 0.8333, 0.5005, 0.0552], ["Si", 0.9996, 0.8331, 0.056], ["Si", 0.0003, 0.3345, 0.0552], ["C", 0.1667, 0.5, 0.0694], ["C", 0.3333, 0.8333, 0.0694], ["C", 0.1667, 1.0, 0.0694], ["C", 0.3333, 0.3333, 0.0694], ["C", 0.5, 0.6667, 0.0694], ["C", 0.5, 0.1667, 0.0694], ["C", 0.6667, 0.5, 0.0694], ["C", 0.8333, 0.8333, 0.0694], ["C", 0.6667, 1.0, 0.0694], ["C", 0.8333, 0.3333, 0.0694], ["C", 0.0, 0.6667, 0.0694], ["C", 0.0, 0.1667, 0.0694], ["Si", 0.1667, 0.5, 0.1112], ["Si", 0.3333, 0.8333, 0.1112], ["Si", 0.1667, 1.0, 0.1112], ["Si", 0.3333, 0.3333, 0.1112], ["Si", 0.5, 0.6667, 0.1112], ["Si", 0.5, 0.1667, 0.1112], ["Si", 0.6667, 0.5, 0.1112], ["Si", 0.8333, 0.8333, 0.1112], ["Si", 0.6667, 1.0, 0.1112], ["Si", 0.8333, 0.3333, 0.1112], ["Si", 0.0, 0.6667, 0.1112], ["Si", 0.0, 0.1667, 0.1112], ["C", 0.1667, 0.6667, 0.1252], ["C", 0.3333, 0.0, 0.1252], ["C", 0.1667, 0.1667, 0.1252], ["C", 0.3333, 0.5, 0.1252], ["C", 0.5, 0.8333, 0.1252], ["C", 0.5, 0.3333, 0.1252], ["C", 0.6667, 0.6667, 0.1252], ["C", 0.8333, 0.0, 0.1252], ["C", 0.6667, 0.1667, 0.1252], ["C", 0.8333, 0.5, 0.1252], ["C", 0.0, 0.8333, 0.1252], ["C", 0.0, 0.3333, 0.1252], ["Si", 0.1667, 0.6667, 0.1669], ["Si", 0.3333, 0.0, 0.1669], ["Si", 0.1667, 0.1667, 0.1669], ["Si", 0.3333, 0.5, 0.1669], ["Si", 0.5, 0.8333, 0.1669], ["Si", 0.5, 0.3333, 0.1669], ["Si", 0.6667, 0.6667, 0.1669], ["Si", 0.8333, 0.0, 0.1669], ["Si", 0.6667, 0.1667, 0.1669], ["Si", 0.8333, 0.5, 0.1669], ["Si", 0.0, 0.8333, 0.1669], ["Si", 0.0, 0.3333, 0.1669], ["C", 1.0, 0.5, 0.1806], ["C", 0.1667, 0.8333, 0.1806], ["C", 0.0, 0.0, 0.1806], ["C", 0.1667, 0.3333, 0.1806], ["C", 0.3333, 0.6667, 0.1806], ["C", 0.3333, 0.1667, 0.1806], ["C", 0.5, 0.5, 0.1806], ["C", 0.6667, 0.8333, 0.1806], ["C", 0.5, 1.0, 0.1806], ["C", 0.6667, 0.3333, 0.1806], ["C", 0.8333, 0.6667, 0.1806], ["C", 0.8333, 0.1667, 0.1806], ["Si", 1.0, 0.5, 0.2225], ["Si", 0.1667, 0.8333, 0.2225], ["Si", 0.0, 0.0, 0.2225], ["Si", 0.1667, 0.3333, 0.2225], ["Si", 0.3333, 0.6667, 0.2225], ["Si", 0.3333, 0.1667, 0.2225], ["Si", 0.5, 0.5, 0.2225], ["Si", 0.6667, 0.8333, 0.2225], ["Si", 0.5, 1.0, 0.2225], ["Si", 0.6667, 0.3333, 0.2225], ["Si", 0.8333, 0.6667, 0.2225], ["Si", 0.8333, 0.1667, 0.2225], ["C", 0.1667, 0.6667, 0.2364], ["C", 0.3333, 0.0, 0.2364], ["C", 0.1667, 0.1667, 0.2364], ["C", 0.3333, 0.5, 0.2364], ["C", 0.5, 0.8333, 0.2364], ["C", 0.5, 0.3333, 0.2364], ["C", 0.6667, 0.6667, 0.2364], ["C", 0.8333, 0.0, 0.2364], ["C", 0.6667, 0.1667, 0.2364], ["C", 0.8333, 0.5, 0.2364], ["C", 0.0, 0.8333, 0.2364], ["C", 0.0, 0.3333, 0.2364], ["H", 0.1667, 0.6667, 0.26], ["H", 0.3333, 0.0, 0.26], ["H", 0.1667, 0.1667, 0.26], ["H", 0.3333, 0.5, 0.26], ["H", 0.5, 0.8333, 0.26], ["H", 0.5, 0.3333, 0.26], ["H", 0.6667, 0.6667, 0.26], ["H", 0.8333, 0.0, 0.26], ["H", 0.6667, 0.1667, 0.26], ["H", 0.8333, 0.5, 0.26], ["H", 0.0, 0.8333, 0.26], ["H", 0.0, 0.3333, 0.26], ["O", 0.8453, 0.0282, 0.9227], ["O", 0.8363, 0.3404, 0.6883], ["O", 0.2039, 0.6512, 0.7969], ["Ti", 0.1355, 0.3886, 0.7257], ["Ga", 0.9714, 0.2175, 0.9395], ["Ti", 0.2532, 0.1228, 0.7619], ["O", 0.6342, 0.1801, 0.7447], ["O", 0.7536, 0.3603, 0.8583], ["Ga", 0.8972, 0.2011, 0.7894], ["O", 0.5124, 0.1811, 0.6898], ["O", 0.9777, 0.3282, 0.907], ["O", 0.5965, 0.5815, 0.7449], ["Ga", 0.4216, 0.4169, 0.735], ["Ga", 0.1563, 0.3916, 0.8862], ["O", 0.2321, 0.177, 0.8033], ["O", 0.3576, 0.6789, 0.9627], ["O", 0.3369, 0.036, 0.7421], ["Ti", 0.8893, 0.9108, 0.7729], ["O", 0.1888, 0.9285, 0.7914], ["O", 0.3291, 0.1587, 0.9646], ["O", 0.5208, 0.7409, 0.8541], ["O", 0.001, 0.873, 0.9191], ["O", 0.8755, 0.9229, 0.6929], ["O", 0.6794, 0.8535, 0.9643], ["Ga", 0.9951, 0.3309, 0.6633], ["O", 0.1483, 0.0163, 0.6903], ["O", 0.6521, 0.1692, 0.9163], ["Ga", 0.997, 0.6541, 0.9391], ["Ga", 0.7305, 0.5595, 0.7651], ["Ga", 0.335, 0.597, 0.786], ["O", 0.6701, 0.3384, 0.6417], ["O", 0.9976, 0.9815, 0.64], ["O", 0.0563, 0.3418, 0.8113], ["Ti", 0.8368, 0.8549, 0.9344], ["O", 0.1366, 0.3078, 0.9617], ["O", 0.8174, 0.1688, 0.9652], ["Ga", 0.249, 0.6711, 0.8909], ["Ti", 0.0307, 0.866, 0.6647], ["Ga", 0.338, 0.5096, 0.6646], ["O", 0.9604, 0.5922, 0.8177], ["O", 0.6449, 0.3441, 0.9638], ["O", 0.0031, 0.9984, 0.9654], ["Ga", 0.0777, 0.5166, 0.825], ["Ti", 0.4607, 0.9993, 0.721], ["Ga", 0.4923, 0.1771, 0.9362], ["O", 0.6688, 0.6818, 0.9205], ["O", 0.0343, 0.2387, 0.6954], ["O", 0.389, 0.3953, 0.6937], ["O", 0.0042, 0.5166, 0.9631], ["O", 0.5439, 0.8501, 0.9151], ["O", 0.8846, 0.7326, 0.7798], ["O", 0.9949, 0.6764, 0.6886], ["O", 0.5355, 0.7184, 0.7886], ["Ti", 0.8311, 0.5162, 0.6687], ["Ti", 0.6867, 0.8824, 0.6819], ["O", 0.9835, 0.4839, 0.6423], ["O", 0.8032, 0.4647, 0.7444], ["Ga", 0.5497, 0.6363, 0.8259], ["O", 0.1292, 0.7272, 0.9074], ["O", 0.1147, 0.7369, 0.7461], ["O", 0.1842, 0.2694, 0.8648], ["O", 0.8544, 0.6721, 0.6419], ["Ti", 0.1456, 0.6741, 0.7093], ["Ti", 0.564, 0.7568, 0.7445], ["O", 0.481, 0.1423, 0.8161], ["Ga", 0.6602, 0.0162, 0.9391], ["Ti", 0.4888, 0.3201, 0.6706], ["Ti", 0.0419, 0.0731, 0.7095], ["Ga", 0.2039, 0.3052, 0.8258], ["O", 0.3585, 0.196, 0.6421], ["O", 0.5291, 0.3496, 0.9149], ["O", 0.3522, 0.8528, 0.8729], ["O", 0.9303, 0.2395, 0.7494], ["O", 0.3194, 0.5226, 0.7479], ["Ti", 0.081, 0.7385, 0.7836], ["Ti", 0.6546, 0.4982, 0.9343], ["O", 0.7518, 0.891, 0.7479], ["O", 0.6726, 0.8425, 0.6426], ["O", 0.8322, 0.179, 0.6424], ["O", 0.2052, 0.2458, 0.7374], ["O", 0.1647, 0.3528, 0.6423], ["Ga", 0.6545, 0.186, 0.8364], ["O", 0.3118, 0.5536, 0.9071], ["O", 0.1476, 0.8283, 0.9644], ["O", 0.3082, 0.8372, 0.7013], ["O", 0.6947, 0.6212, 0.8415], ["O", 0.5109, 0.0232, 0.963], ["O", 0.8984, 0.0356, 0.7998], ["O", 0.4814, 0.8706, 0.7452], ["O", 0.8283, 0.5117, 0.9167], ["Ga", 0.2814, 0.0531, 0.8239], ["O", 0.202, 0.5194, 0.6921], ["O", 0.6471, 0.0252, 0.6941], ["O", 0.1565, 0.8471, 0.6412], ["O", 0.3493, 0.6607, 0.6423], ["O", 0.8401, 0.6769, 0.9629], ["Ga", 0.2179, 0.9117, 0.8877], ["O", 0.1725, 0.9677, 0.8549], ["Ti", 0.8201, 0.32, 0.731], ["Ga", 0.7703, 0.5117, 0.8316], ["Ga", 0.4786, 0.6617, 0.9355], ["O", 0.5182, 0.018, 0.6407], ["O", 0.6639, 0.4316, 0.7968], ["Ga", 0.5858, 0.2457, 0.7795], ["O", 0.0452, 0.9958, 0.7483], ["O", 0.6748, 0.4802, 0.6865], ["O", 0.3547, 0.4898, 0.8165], ["O", 0.7462, 0.2263, 0.8004], ["O", 0.6696, 0.0573, 0.8588], ["O", 0.5548, 0.7315, 0.7025], ["O", 0.4845, 0.4877, 0.6423], ["Ga", 0.6522, 0.1584, 0.6652], ["Ga", 0.1654, 0.9948, 0.9453], ["O", 0.51, 0.5199, 0.9621], ["Ti", 0.5419, 0.8872, 0.8745], ["Ga", 0.7997, 0.3395, 0.899], ["O", 0.0432, 0.4856, 0.7327], ["O", 0.1375, 0.5293, 0.8629], ["O", 0.4417, 0.2893, 0.7608], ["O", 0.3106, 0.0426, 0.9171]]}, "structure_after_r2scan": {"lattice_angstrom": [[9.228, 5.328, 0.0], [-9.228, 5.328, 0.0], [0.0, 0.0, 45.273]], "sites_fractional": [["Si", 0.9997, 0.497, 0.6059], ["Si", 0.1688, 0.8345, 0.6045], ["Si", 0.0003, 0.9961, 0.6045], ["Si", 0.1677, 0.3346, 0.6053], ["Si", 0.3376, 0.6655, 0.6068], ["Si", 0.3376, 0.1691, 0.6061], ["Si", 0.4987, 0.4974, 0.6058], ["Si", 0.6665, 0.8331, 0.6064], ["Si", 0.5027, 0.001, 0.6056], ["Si", 0.6673, 0.3325, 0.6043], ["Si", 0.8368, 0.6666, 0.6052], ["Si", 0.832, 0.1649, 0.6049], ["C", 0.1682, 0.6653, 0.593], ["C", 0.3353, 0.0012, 0.5919], ["C", 0.1679, 0.1666, 0.5926], ["C", 0.3341, 0.4987, 0.5913], ["C", 0.501, 0.8331, 0.592], ["C", 0.5024, 0.3342, 0.5912], ["C", 0.6678, 0.666, 0.5929], ["C", 0.8337, 0.999, 0.592], ["C", 0.6684, 0.1673, 0.5909], ["C", 0.8348, 0.4995, 0.5916], ["C", 0.001, 0.8315, 0.5904], ["C", 0.0001, 0.3316, 0.5916], ["Si", 0.167, 0.6662, 0.5503], ["Si", 0.3337, 0.0004, 0.55], ["Si", 0.1671, 0.1668, 0.5501], ["Si", 0.3335, 0.4997, 0.5498], ["Si", 0.5, 0.8331, 0.5502], ["Si", 0.5003, 0.3334, 0.5497], ["Si", 0.6666, 0.6665, 0.5503], ["Si", 0.833, 0.9997, 0.5499], ["Si", 0.6669, 0.1667, 0.5496], ["Si", 0.8336, 0.5, 0.5497], ["Si", 0.9999, 0.8327, 0.5493], ["Si", 1.0, 0.333, 0.5498], ["C", 0.1667, 0.5, 0.5359], ["C", 0.3333, 0.8333, 0.5359], ["C", 0.1667, 1.0, 0.5359], ["C", 0.3333, 0.3333, 0.5359], ["C", 0.5, 0.6667, 0.5359], ["C", 0.5, 0.1667, 0.5359], ["C", 0.6667, 0.5, 0.5359], ["C", 0.8333, 0.8333, 0.5359], ["C", 0.6667, 1.0, 0.5359], ["C", 0.8333, 0.3333, 0.5359], ["C", 0.0, 0.6667, 0.5359], ["C", 0.0, 0.1667, 0.5359], ["Si", 0.1667, 0.5, 0.4941], ["Si", 0.3333, 0.8333, 0.4941], ["Si", 0.1667, 1.0, 0.4941], ["Si", 0.3333, 0.3333, 0.4941], ["Si", 0.5, 0.6667, 0.4941], ["Si", 0.5, 0.1667, 0.4941], ["Si", 0.6667, 0.5, 0.4941], ["Si", 0.8333, 0.8333, 0.4941], ["Si", 0.6667, 1.0, 0.4941], ["Si", 0.8333, 0.3333, 0.4941], ["Si", 0.0, 0.6667, 0.4941], ["Si", 0.0, 0.1667, 0.4941], ["C", 0.1667, 0.6667, 0.4801], ["C", 0.3333, 0.0, 0.4801], ["C", 0.1667, 0.1667, 0.4801], ["C", 0.3333, 0.5, 0.4801], ["C", 0.5, 0.8333, 0.4801], ["C", 0.5, 0.3333, 0.4801], ["C", 0.6667, 0.6667, 0.4801], ["C", 0.8333, 0.0, 0.4801], ["C", 0.6667, 0.1667, 0.4801], ["C", 0.8333, 0.5, 0.4801], ["C", 0.0, 0.8333, 0.4801], ["C", 0.0, 0.3333, 0.4801], ["Si", 0.1667, 0.6667, 0.4385], ["Si", 0.3333, 0.0, 0.4385], ["Si", 0.1667, 0.1667, 0.4385], ["Si", 0.3333, 0.5, 0.4385], ["Si", 0.5, 0.8333, 0.4385], ["Si", 0.5, 0.3333, 0.4385], ["Si", 0.6667, 0.6667, 0.4385], ["Si", 0.8333, 0.0, 0.4385], ["Si", 0.6667, 0.1667, 0.4385], ["Si", 0.8333, 0.5, 0.4385], ["Si", 0.0, 0.8333, 0.4385], ["Si", 0.0, 0.3333, 0.4385], ["C", 1.0, 0.5, 0.4247], ["C", 0.1667, 0.8333, 0.4247], ["C", 0.0, 0.0, 0.4247], ["C", 0.1667, 0.3333, 0.4247], ["C", 0.3333, 0.6667, 0.4247], ["C", 0.3333, 0.1667, 0.4247], ["C", 0.5, 0.5, 0.4247], ["C", 0.6667, 0.8333, 0.4247], ["C", 0.5, 1.0, 0.4247], ["C", 0.6667, 0.3333, 0.4247], ["C", 0.8333, 0.6667, 0.4247], ["C", 0.8333, 0.1667, 0.4247], ["Si", 1.0, 0.5, 0.3829], ["Si", 0.1667, 0.8333, 0.3829], ["Si", 0.0, 0.0, 0.3829], ["Si", 0.1667, 0.3333, 0.3829], ["Si", 0.3333, 0.6667, 0.3829], ["Si", 0.3333, 0.1667, 0.3829], ["Si", 0.5, 0.5, 0.3829], ["Si", 0.6667, 0.8333, 0.3829], ["Si", 0.5, 1.0, 0.3829], ["Si", 0.6667, 0.3333, 0.3829], ["Si", 0.8333, 0.6667, 0.3829], ["Si", 0.8333, 0.1667, 0.3829], ["C", 0.1667, 0.6667, 0.3689], ["C", 0.3333, 0.0, 0.3689], ["C", 0.1667, 0.1667, 0.3689], ["C", 0.3333, 0.5, 0.3689], ["C", 0.5, 0.8333, 0.3689], ["C", 0.5, 0.3333, 0.3689], ["C", 0.6667, 0.6667, 0.3689], ["C", 0.8333, 0.0, 0.3689], ["C", 0.6667, 0.1667, 0.3689], ["C", 0.8333, 0.5, 0.3689], ["C", 0.0, 0.8333, 0.3689], ["C", 0.0, 0.3333, 0.3689], ["H", 0.1667, 0.6667, 0.3453], ["H", 0.3333, 0.0, 0.3453], ["H", 0.1667, 0.1667, 0.3453], ["H", 0.3333, 0.5, 0.3453], ["H", 0.5, 0.8333, 0.3453], ["H", 0.5, 0.3333, 0.3453], ["H", 0.6667, 0.6667, 0.3453], ["H", 0.8333, 0.0, 0.3453], ["H", 0.6667, 0.1667, 0.3453], ["H", 0.8333, 0.5, 0.3453], ["H", 0.0, 0.8333, 0.3453], ["H", 0.0, 0.3333, 0.3453], ["Si", 0.9996, 0.5018, 0.9987], ["Si", 0.1632, 0.8295, 0.0008], ["Si", 0.999, 0.9993, 0.0015], ["Si", 0.1591, 0.3276, 0.9977], ["Si", 0.3354, 0.6669, 0.9981], ["Si", 0.3316, 0.166, 0.0007], ["Si", 0.4971, 0.5007, 0.9988], ["Si", 0.6672, 0.8358, 0.0006], ["Si", 0.4984, 0.0012, 0.9996], ["Si", 0.6628, 0.3351, 0.9998], ["Si", 0.8323, 0.667, 0.0001], ["Si", 0.8285, 0.1674, 0.0015], ["C", 0.1679, 0.6659, 0.0132], ["C", 0.3311, 0.9983, 0.0137], ["C", 0.1654, 0.1665, 0.0138], ["C", 0.3287, 0.4965, 0.0121], ["C", 0.4999, 0.835, 0.0134], ["C", 0.497, 0.3345, 0.0137], ["C", 0.6651, 0.6669, 0.0133], ["C", 0.8332, 0.0018, 0.0144], ["C", 0.663, 0.1682, 0.014], ["C", 0.8318, 0.5003, 0.0133], ["C", 0.9977, 0.832, 0.0146], ["C", 0.9976, 0.3339, 0.0131], ["Si", 0.1672, 0.6664, 0.0551], ["Si", 0.3331, 0.9993, 0.0555], ["Si", 0.1667, 0.1671, 0.0555], ["Si", 0.332, 0.4987, 0.0546], ["Si", 0.4997, 0.8337, 0.0552], ["Si", 0.4993, 0.3338, 0.0554], ["Si", 0.6663, 0.6664, 0.0553], ["Si", 0.8334, 0.0002, 0.0559], ["Si", 0.6659, 0.1671, 0.0557], ["Si", 0.833, 0.4999, 0.0552], ["Si", 0.9993, 0.8327, 0.0559], ["Si", 0.0, 0.3339, 0.0551], ["C", 0.1667, 0.5, 0.0694], ["C", 0.3333, 0.8333, 0.0694], ["C", 0.1667, 1.0, 0.0694], ["C", 0.3333, 0.3333, 0.0694], ["C", 0.5, 0.6667, 0.0694], ["C", 0.5, 0.1667, 0.0694], ["C", 0.6667, 0.5, 0.0694], ["C", 0.8333, 0.8333, 0.0694], ["C", 0.6667, 1.0, 0.0694], ["C", 0.8333, 0.3333, 0.0694], ["C", 0.0, 0.6667, 0.0694], ["C", 0.0, 0.1667, 0.0694], ["Si", 0.1667, 0.5, 0.1112], ["Si", 0.3333, 0.8333, 0.1112], ["Si", 0.1667, 1.0, 0.1112], ["Si", 0.3333, 0.3333, 0.1112], ["Si", 0.5, 0.6667, 0.1112], ["Si", 0.5, 0.1667, 0.1112], ["Si", 0.6667, 0.5, 0.1112], ["Si", 0.8333, 0.8333, 0.1112], ["Si", 0.6667, 1.0, 0.1112], ["Si", 0.8333, 0.3333, 0.1112], ["Si", 0.0, 0.6667, 0.1112], ["Si", 0.0, 0.1667, 0.1112], ["C", 0.1667, 0.6667, 0.1252], ["C", 0.3333, 0.0, 0.1252], ["C", 0.1667, 0.1667, 0.1252], ["C", 0.3333, 0.5, 0.1252], ["C", 0.5, 0.8333, 0.1252], ["C", 0.5, 0.3333, 0.1252], ["C", 0.6667, 0.6667, 0.1252], ["C", 0.8333, 0.0, 0.1252], ["C", 0.6667, 0.1667, 0.1252], ["C", 0.8333, 0.5, 0.1252], ["C", 0.0, 0.8333, 0.1252], ["C", 0.0, 0.3333, 0.1252], ["Si", 0.1667, 0.6667, 0.1669], ["Si", 0.3333, 0.0, 0.1669], ["Si", 0.1667, 0.1667, 0.1669], ["Si", 0.3333, 0.5, 0.1669], ["Si", 0.5, 0.8333, 0.1669], ["Si", 0.5, 0.3333, 0.1669], ["Si", 0.6667, 0.6667, 0.1669], ["Si", 0.8333, 0.0, 0.1669], ["Si", 0.6667, 0.1667, 0.1669], ["Si", 0.8333, 0.5, 0.1669], ["Si", 0.0, 0.8333, 0.1669], ["Si", 0.0, 0.3333, 0.1669], ["C", 1.0, 0.5, 0.1806], ["C", 0.1667, 0.8333, 0.1806], ["C", 0.0, 0.0, 0.1806], ["C", 0.1667, 0.3333, 0.1806], ["C", 0.3333, 0.6667, 0.1806], ["C", 0.3333, 0.1667, 0.1806], ["C", 0.5, 0.5, 0.1806], ["C", 0.6667, 0.8333, 0.1806], ["C", 0.5, 1.0, 0.1806], ["C", 0.6667, 0.3333, 0.1806], ["C", 0.8333, 0.6667, 0.1806], ["C", 0.8333, 0.1667, 0.1806], ["Si", 1.0, 0.5, 0.2225], ["Si", 0.1667, 0.8333, 0.2225], ["Si", 0.0, 0.0, 0.2225], ["Si", 0.1667, 0.3333, 0.2225], ["Si", 0.3333, 0.6667, 0.2225], ["Si", 0.3333, 0.1667, 0.2225], ["Si", 0.5, 0.5, 0.2225], ["Si", 0.6667, 0.8333, 0.2225], ["Si", 0.5, 1.0, 0.2225], ["Si", 0.6667, 0.3333, 0.2225], ["Si", 0.8333, 0.6667, 0.2225], ["Si", 0.8333, 0.1667, 0.2225], ["C", 0.1667, 0.6667, 0.2364], ["C", 0.3333, 0.0, 0.2364], ["C", 0.1667, 0.1667, 0.2364], ["C", 0.3333, 0.5, 0.2364], ["C", 0.5, 0.8333, 0.2364], ["C", 0.5, 0.3333, 0.2364], ["C", 0.6667, 0.6667, 0.2364], ["C", 0.8333, 0.0, 0.2364], ["C", 0.6667, 0.1667, 0.2364], ["C", 0.8333, 0.5, 0.2364], ["C", 0.0, 0.8333, 0.2364], ["C", 0.0, 0.3333, 0.2364], ["H", 0.1667, 0.6667, 0.26], ["H", 0.3333, 0.0, 0.26], ["H", 0.1667, 0.1667, 0.26], ["H", 0.3333, 0.5, 0.26], ["H", 0.5, 0.8333, 0.26], ["H", 0.5, 0.3333, 0.26], ["H", 0.6667, 0.6667, 0.26], ["H", 0.8333, 0.0, 0.26], ["H", 0.6667, 0.1667, 0.26], ["H", 0.8333, 0.5, 0.26], ["H", 0.0, 0.8333, 0.26], ["H", 0.0, 0.3333, 0.26], ["O", 0.8415, 0.016, 0.9224], ["O", 0.8288, 0.3243, 0.6877], ["O", 0.1995, 0.6274, 0.797], ["Ti", 0.1414, 0.3814, 0.7243], ["Ga", 0.9691, 0.2027, 0.9403], ["Ti", 0.2489, 0.1044, 0.762], ["O", 0.626, 0.1588, 0.745], ["O", 0.7506, 0.3417, 0.8587], ["Ga", 0.8934, 0.1806, 0.79], ["O", 0.5107, 0.1756, 0.6898], ["O", 0.9743, 0.3133, 0.9074], ["O", 0.5954, 0.5623, 0.7452], ["Ga", 0.4204, 0.3983, 0.7351], ["Ga", 0.1538, 0.3758, 0.8874], ["O", 0.2281, 0.1551, 0.8037], ["O", 0.3538, 0.6725, 0.9627], ["O", 0.33, 0.0152, 0.7423], ["Ti", 0.8895, 0.8907, 0.7738], ["O", 0.1852, 0.9056, 0.7916], ["O", 0.3277, 0.1527, 0.9642], ["O", 0.5136, 0.716, 0.8551], ["O", 0.9965, 0.8581, 0.9195], ["O", 0.8674, 0.9208, 0.6942], ["O", 0.6771, 0.8462, 0.9642], ["Ga", 0.9896, 0.3176, 0.6624], ["O", 0.1408, 0.9994, 0.691], ["O", 0.6483, 0.1576, 0.9161], ["Ga", 0.994, 0.6497, 0.9397], ["Ga", 0.7284, 0.5384, 0.7656], ["Ga", 0.3317, 0.574, 0.7868], ["O", 0.6687, 0.3348, 0.6416], ["O", 0.9966, 0.9728, 0.6403], ["O", 0.0541, 0.3206, 0.8117], ["Ti", 0.8315, 0.8425, 0.9344], ["O", 0.1354, 0.303, 0.9617], ["O", 0.8144, 0.1608, 0.9649], ["Ga", 0.243, 0.6541, 0.8917], ["Ti", 0.0317, 0.854, 0.6637], ["Ga", 0.3399, 0.5051, 0.6637], ["O", 0.9562, 0.5684, 0.8174], ["O", 0.6437, 0.3373, 0.9637], ["O", 0.0023, 0.9951, 0.9648], ["Ga", 0.0739, 0.4945, 0.8256], ["Ti", 0.4593, 0.9821, 0.7219], ["Ga", 0.4886, 0.1663, 0.9369], ["O", 0.6659, 0.6704, 0.9204], ["O", 0.036, 0.2324, 0.6949], ["O", 0.388, 0.3836, 0.6937], ["O", 0.0012, 0.5114, 0.963], ["O", 0.5398, 0.837, 0.9156], ["O", 0.8855, 0.7113, 0.7792], ["O", 0.9962, 0.6664, 0.6886], ["O", 0.5308, 0.6988, 0.7893], ["Ti", 0.8298, 0.5075, 0.6688], ["Ti", 0.6804, 0.8725, 0.6818], ["O", 0.9813, 0.4754, 0.6424], ["O", 0.8004, 0.4421, 0.7451], ["Ga", 0.5462, 0.6159, 0.8266], ["O", 0.1236, 0.7116, 0.9073], ["O", 0.117, 0.7175, 0.746], ["O", 0.1817, 0.253, 0.8659], ["O", 0.8562, 0.6666, 0.642], ["Ti", 0.1477, 0.6627, 0.7087], ["Ti", 0.56, 0.7355, 0.7452], ["O", 0.4774, 0.1202, 0.8165], ["Ga", 0.657, 0.0054, 0.9396], ["Ti", 0.4872, 0.3115, 0.6702], ["Ti", 0.0383, 0.0621, 0.7098], ["Ga", 0.2004, 0.2826, 0.8268], ["O", 0.3562, 0.19, 0.6419], ["O", 0.5262, 0.3381, 0.915], ["O", 0.3484, 0.8346, 0.8732], ["O", 0.9218, 0.2215, 0.7502], ["O", 0.3215, 0.5079, 0.7481], ["Ti", 0.079, 0.7157, 0.7837], ["Ti", 0.6513, 0.4865, 0.9346], ["O", 0.7479, 0.867, 0.7497], ["O", 0.6708, 0.8361, 0.6426], ["O", 0.8288, 0.1696, 0.642], ["O", 0.2044, 0.2308, 0.7372], ["O", 0.1636, 0.3489, 0.6422], ["Ga", 0.6513, 0.1659, 0.8373], ["O", 0.3089, 0.5393, 0.9077], ["O", 0.1467, 0.8239, 0.9643], ["O", 0.309, 0.8263, 0.7003], ["O", 0.6991, 0.6088, 0.84], ["O", 0.5078, 0.0156, 0.9629], ["O", 0.8993, 0.0173, 0.8002], ["O", 0.4773, 0.8508, 0.7452], ["O", 0.8253, 0.5018, 0.9166], ["Ga", 0.2777, 0.03, 0.824], ["O", 0.2143, 0.5181, 0.6928], ["O", 0.6401, 0.0144, 0.6944], ["O", 0.1601, 0.8419, 0.6409], ["O", 0.3477, 0.6561, 0.6422], ["O", 0.8362, 0.6701, 0.9629], ["Ga", 0.2149, 0.896, 0.8885], ["O", 0.1686, 0.9477, 0.855], ["Ti", 0.8143, 0.2972, 0.7308], ["Ga", 0.7682, 0.4914, 0.8321], ["Ga", 0.474, 0.6495, 0.9367], ["O", 0.517, 0.0139, 0.6408], ["O", 0.6608, 0.4104, 0.7971], ["Ga", 0.5829, 0.2244, 0.7803], ["O", 0.041, 0.981, 0.7482], ["O", 0.6748, 0.4746, 0.6865], ["O", 0.3531, 0.4657, 0.8167], ["O", 0.7416, 0.2041, 0.8011], ["O", 0.6641, 0.0336, 0.8586], ["O", 0.5559, 0.719, 0.7029], ["O", 0.484, 0.4829, 0.6422], ["Ga", 0.6497, 0.1515, 0.6654], ["Ga", 0.1631, 0.9889, 0.9453], ["O", 0.507, 0.5119, 0.9621], ["Ti", 0.5368, 0.8657, 0.875], ["Ga", 0.7993, 0.3288, 0.9003], ["O", 0.0385, 0.4663, 0.7303], ["O", 0.1355, 0.5117, 0.8633], ["O", 0.4376, 0.2691, 0.7609], ["O", 0.3071, 0.0324, 0.9168]]}, "definitions": "The barrier for holes is the channel's valence edge less the insulator's, and that for electrons is the insulator's conduction edge less the channel's. By our own rule, the glass's valence edge passes over one filled level for every 20 anions, which in oxides usually puts it 0.2 to 0.7 eV under the highest, and with nitrogen can put it further. Its conduction edge passes over up to as many empty levels that are spread over fewer than ten atoms.", "run_times": ["r²SCAN and HSE06 on the channel's crystal (8 atoms): 8 s on 16 vCPUs (Intel Xeon).", "melt, quench and vibrations of the glass with PET-MAD, 6 runs (116 atoms): 2,229 to 3,043 s each on 4 vCPUs (AMD EPYC).", "r²SCAN relaxation of the glass in the DFT code, 6 runs (116 atoms): 221 to 448 s each on 16 vCPUs (AMD EPYC).", "levels of the glass in the DFT code, once with HSE06 and twice with dielectric-dependent PBE0, 6 runs (116 atoms): 527 to 951 s each on 16 vCPUs (AMD EPYC, Intel Xeon).", "melt and quench of the insulator on the channel with PET-MAD, 10 runs (288 atoms): 1,259 to 1,752 s each on 16 vCPUs (AMD EPYC).", "r²SCAN relaxation of the stack in the DFT code, 10 runs (384 atoms): 227 to 689 s each on 16 vCPUs (AMD EPYC, Intel Xeon)."]}